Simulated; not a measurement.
{"formula": "Fe3CoAs4", "space_group": "Pm", "property": "relaxed structure and formation energy", "method": {"name": "r²SCAN", "program": "dft", "known_error": "On magnetic metals in our tests, it missed measured formation enthalpies by 0.08 eV per atom and volumes by 2% on average. Its competing phases and elements may have used one too. Put on one zero, their energies agreed within 0.13 meV per atom in nine of ten, but about one magnetic run in fifty ended in another state."}, "notes": ["A learned potential took the relaxation's first steps, and DFT finished it. No distortion of lower symmetry was looked for, except any that an order of spins or orbitals brings, so the crystal may be unstable against one.", "The hull is built from a list of measured and predicted phases of these elements, in the same method. Most of those were relaxed by a learned potential and then loosely by DFT, which in a few left the potential's cell as it was.", "In our tests the cohesive energies of 22 transition metals missed by 0.4 eV per atom on average, and a compound carries its elements' errors in proportion.", "The states at the Fermi level are averaged over about 0.1 eV.", "A label such as Fe1 counts that element's sites, in the structure's order.", "Our list of phases has no other structure of this formula, so none was compared.", "r²SCAN puts the magnetic metals Cr, Fe and Co too low in energy beside many of their compounds, so one that has been made can seem unstable, most of all where that element is among its competing phases. In our tests, the formation energies of CoSb, Co₂P, Zr₂Co, HfCo₂, FeGe, FeSi and Cr₃Si lay about 0.1 to 0.2 eV per atom above measured ones, but those of Pt's alloys with Cr or Fe (CrPt₃, FePt, FePt₃ and Fe₃Pt) lay about as far below.", "r²SCAN can give a metal moments that are too large, or that the real one lacks, and can choose the wrong order."], "caution": "Some of these results are doubtful; see the notes after them.", "structure": {"cell": {"a": 5.445, "b": 3.389, "c": 6.018, "beta": 90.31}, "sites": [["Fe", "1a", 0, 0, 0], ["Fe", "1a", 0.4984, 0, 0.9036], ["Fe", "1b", 0.0077, 0.5, 0.4068], ["Co", "1b", 0.5054, 0.5, 0.4897], ["As", "1a", 0.3012, 0, 0.2844], ["As", "1a", 0.7902, 0, 0.6192], ["As", "1b", 0.2103, 0.5, 0.773], ["As", "1b", 0.7071, 0.5, 0.1267]], "relaxed_in": "r²SCAN", "before_relaxation": {"source": "a guess, made by putting other elements into another crystal's structure, and relaxing or resizing it with learned potentials", "space_group": "Pm", "cell": {"a": 5.387, "b": 3.366, "c": 5.973, "beta": 90.39}, "sites": [["Fe", "1a", 0, 0, 0], ["Fe", "1a", 0.4986, 0, 0.8998], ["Fe", "1b", 0.0029, 0.5, 0.3937], ["Co", "1b", 0.5007, 0.5, 0.4962], ["As", "1a", 0.3057, 0, 0.2794], ["As", "1a", 0.7921, 0, 0.6154], ["As", "1b", 0.2011, 0.5, 0.7723], ["As", "1b", 0.7, 0.5, 0.1177]]}}, "values": {"formation_energy_eV_per_atom": -0.112, "energy_above_hull_meV_per_atom": 61, "cohesive_energy_eV_per_atom": 3.89, "band_gap_eV": 0.0, "states_at_fermi_level_per_eV_per_atom": 0.34, "unenhanced_sommerfeld_coefficient_mJ_per_K2_per_mol_of_atoms": 0.81, "density_g_per_cm3": 7.87, "volume_Å3_per_atom": 13.88, "magnetic_order": "antiferromagnetic", "kind_of_order_is_decided_in_this_method": false, "net_moment_μB_per_formula_unit": 0.0, "dimensions_of_bonding": 3, "is_polar": true, "nearest_neighbours_Å": {"Fe–As": 2.34, "Co–As": 2.35}, "neighbours": {"Fe1": "6 As at 2.36 to 2.55 Å and 4 Fe (1 at 2.78, 1 at 2.79 and 2 at 2.98 Å) [FeAs₆ octahedron, angles 73 to 103°]", "Fe2": "6 As (1 at 2.34, 4 at 2.44 and 1 at 2.54 Å) and 2 Fe at 2.78 and 2.79 Å [FeAs₆ octahedron, angles 73 to 102°]", "Fe3": "6 As at 2.34 to 2.46 Å, 2 Co at 2.75 and 2.78 Å and 2 Fe at 2.98 Å [FeAs₆ octahedron, angles 75 to 104°]", "Co": "6 As at 2.35 to 2.45 Å and 2 Fe at 2.75 and 2.78 Å [CoAs₆ octahedron, angles 75 to 102°]", "As1 and As2": "4 Fe at 2.34 to 2.55 Å and 2 Co at 2.37 to 2.42 Å", "As3": "1 Co at 2.35 Å and 5 Fe (2 at 2.44 and 3 at 2.46 Å)", "As4": "5 Fe (1 at 2.34, 2 at 2.44 and 2 at 2.45 Å) and 1 Co at 2.45 Å"}, "shortest_distances_of_other_pairs_Å": {"Co–Co": 3.39}, "lowest_mixture_of_other_formulas": [{"formula": "CoAs3", "space_group": "Im-3", "share_of_atoms": 0.5, "formation_energy_eV_per_atom": -0.285, "structure_is_from": "the Materials Project"}, {"formula": "Fe14As", "space_group": "P-1", "share_of_atoms": 0.288, "formation_energy_eV_per_atom": -0.029, "structure_is_from": "our own calculations"}, {"formula": "FeAs", "space_group": "Pnma", "share_of_atoms": 0.211, "formation_energy_eV_per_atom": -0.105, "structure_is_from": "the Materials Project"}], "energy_above_that_mixture_meV_per_atom": 61}, "notes_on_the_results": {"notes": ["Through its 6 As, Fe1 shares faces with 2 Fe, edges with 6 Fe, and corners with 4 Fe (Fe–As–Fe 127 to 128°) and 8 Co. Through its 6 As, Fe2 shares faces with 2 Fe, edges with 2 Fe and 4 Co, and corners with 12 Fe (Fe–As–Fe 124 to 136°). Through its 6 As, Fe3 shares faces with 2 Co, edges with 6 Fe, and corners with 8 Fe (Fe–As–Fe 124 to 136°) and 4 Co. Through its 6 As, Co shares faces with 2 Fe, edges with 4 Fe and 2 Co, and corners with 12 Fe.", "The formation energy is relative to ferromagnetic bcc Fe, ferromagnetic fcc Co (lower in r²SCAN than its usual form) and black As (not its usual form).", "The relaxed crystal is itself among the listed phases, one built by analogy with a form of Fe₃NiAs₄.", "The magnetic order is undecided, since the lowest states are too close to rank with confidence."]}, "run_times": {"relaxation_and_ground_state": ["The learned potential PET-OMat, first guess at the structure, which DFT may not use (8 atoms): 11 s on 4 vCPUs (AMD EPYC).", "r²SCAN single point (8 atoms, 90 k-points, spin-polarised): 2.0 min on 4 vCPUs (AMD EPYC).", "r²SCAN single point, 12 runs (spin-polarised, light settings): from 40 s (8 atoms, 400 k-points) to 3.3 min (8 atoms, 360 k-points) on 16 vCPUs (AMD EPYC), summing to 18 min.", "r²SCAN relaxation, 6 runs (spin-polarised): from 31 s (8 atoms, 320 k-points, 6 steps) to 1.8 min (16 atoms, 160 k-points, 9 steps) on 16 vCPUs (AMD EPYC), summing to 5.3 min.", "r²SCAN single point, 2 runs (8 atoms): 24 s (400 k-points, light settings) and 24 s (90 k-points, spin-polarised) on 4 vCPUs (AMD EPYC).", "r²SCAN single point, 46 runs (spin-polarised): from 13 s (8 atoms, 384 k-points, light settings) to 46 s (16 atoms, 396 k-points) on 16 vCPUs (AMD EPYC), summing to 19 min.", "r²SCAN single point with band energies (16 atoms, 396 k-points, bands at 256 k-points, spin-polarised): 98 s on 16 vCPUs (AMD EPYC).", "Together these used 12 vCPU-hours."]}}